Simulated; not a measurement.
{"series": "Monolayers of CuInP₂S₆'s type, with Ag, X and Se", "what_changes": "the element X", "about": "These values are gathered from the members' own records, and the series may have further members that aren't given here. A pair of members is compared in the methods that have both. The methods disagree on it if two put it in opposite orders, each by more than any stated margin, and it's otherwise too close to tell if one is within that margin. Signs are counted likewise. A percentage is null where the mean size is within the margin. Agreement between methods doesn't show that they're right.", "quantities": [{"quantity": "the size of the polarisation, in pC/m", "methods_and_checks": ["Plane-wave PAW DFT in VASP, for free-standing layers with static nuclei, each in its method's own structure. Any values in HSE06 or the RPA are instead single points on the r²SCAN+rVV10 structures. Each layer's type of structure is assumed, and it may never have been made in that form. The cell is hexagonal, with 10 atoms. The polar shift is the height of the mobile ion (Cu or Ag) over the middle of the chalcogens' two planes. The barrier is the top of the path over the polar form, with that form's lattice held. Polarisations, energies and gaps weren't checked against measurements. r²SCAN+rVV10's polar displacements are 21% off those measured in bulk crystals."], "members": [{"member": "AgAlP₂Se₆", "r²SCAN+rVV10": 0.0, "r²SCAN": 0.0, "PBEsol": 0.0, "LDA": 0.0}, {"member": "AgBiP₂Se₆", "note": "Its HSE06 values are at 500 eV and 6×6 k-points, which is finer than in most cases.", "r²SCAN+rVV10": 0.69, "PBEsol": 1.71, "LDA": 1.77, "HSE06": 0.73, "r²SCAN": 0.0}, {"member": "AgGaP₂Se₆", "r²SCAN+rVV10": 0.0, "r²SCAN": 0.0, "PBEsol": 0.0, "LDA": 0.0}, {"member": "AgInP₂Se₆", "LDA": 0.04, "r²SCAN+rVV10": 0.0, "r²SCAN": 0.0, "PBEsol": 0.0}, {"member": "AgLaP₂Se₆", "note": "In r²SCAN+rVV10 and r²SCAN another form lies lower.", "r²SCAN+rVV10": 1.79, "r²SCAN": 1.48, "PBEsol": 2.11, "LDA": 2.47, "HSE06": 1.83}, {"member": "AgSbP₂Se₆", "PBEsol": 2.21, "LDA": 2.38, "r²SCAN+rVV10": 0.0, "r²SCAN": 0.0}, {"member": "AgScP₂Se₆", "r²SCAN+rVV10": 0.0, "r²SCAN": 0.0, "PBEsol": 0.0, "LDA": 0.0}], "agreement": {"margin": 0.1, "all methods": {"on_each_member's_sign": {"agree": 1, "disagree": 0, "too_close_to_tell": 6}, "on_each_pair's_order": {"agree": 5, "disagree": 1, "too_close_to_tell": 15}}, "r²SCAN against r²SCAN+rVV10": {"on_each_member's_sign": {"agree": 1, "disagree": 0, "too_close_to_tell": 6}, "on_each_pair's_order": {"agree": 6, "disagree": 0, "too_close_to_tell": 15}, "mean_difference": -0.143, "mean_absolute_difference_as_percent_of_the_mean_size": 40.3, "mean_absolute_difference_in_changes_between_members_as_percent_of_their_mean_size": 39.9}, "PBEsol against r²SCAN+rVV10": {"on_each_member's_sign": {"agree": 2, "disagree": 0, "too_close_to_tell": 5}, "on_each_pair's_order": {"agree": 9, "disagree": 1, "too_close_to_tell": 11}, "mean_difference": 0.507, "mean_absolute_difference_as_percent_of_the_mean_size": 143.1, "mean_absolute_difference_in_changes_between_members_as_percent_of_their_mean_size": 133.2}, "LDA against r²SCAN+rVV10": {"on_each_member's_sign": {"agree": 2, "disagree": 0, "too_close_to_tell": 5}, "on_each_pair's_order": {"agree": 9, "disagree": 1, "too_close_to_tell": 11}, "mean_difference": 0.597, "mean_absolute_difference_as_percent_of_the_mean_size": 168.5, "mean_absolute_difference_in_changes_between_members_as_percent_of_their_mean_size": 147.9}, "HSE06 against r²SCAN+rVV10": {"on_each_member's_sign": {"agree": 2, "disagree": 0}, "on_each_pair's_order": {"agree": 1, "disagree": 0}, "mean_difference": 0.04, "mean_absolute_difference_as_percent_of_the_mean_size": 3.2, "mean_absolute_difference_in_changes_between_members_as_percent_of_their_mean_size": 0.0}}}, {"quantity": "the energy with no polar shift over the polar form's, on that form's lattice, in meV per cell", "methods_and_checks": ["Plane-wave PAW DFT in VASP, for free-standing layers with static nuclei, each in its method's own structure. Any values in HSE06 or the RPA are instead single points on the r²SCAN+rVV10 structures. Each layer's type of structure is assumed, and it may never have been made in that form. The cell is hexagonal, with 10 atoms. The polar shift is the height of the mobile ion (Cu or Ag) over the middle of the chalcogens' two planes. The barrier is the top of the path over the polar form, with that form's lattice held. Polarisations, energies and gaps weren't checked against measurements. r²SCAN+rVV10's polar displacements are 21% off those measured in bulk crystals."], "members": [{"member": "AgAlP₂Se₆", "r²SCAN+rVV10": 0.0, "r²SCAN": -0.01, "PBEsol": 0.0, "LDA": 0.0}, {"member": "AgBiP₂Se₆", "note": "Its HSE06 values are at 500 eV and 6×6 k-points, which is finer than in most cases.", "r²SCAN+rVV10": 1.1, "r²SCAN": 0.02, "PBEsol": 42.31, "LDA": 70.06, "HSE06": 4.56}, {"member": "AgGaP₂Se₆", "r²SCAN+rVV10": 0.0, "r²SCAN": -0.01, "PBEsol": 0.0, "LDA": 0.0}, {"member": "AgInP₂Se₆", "r²SCAN+rVV10": -0.01, "r²SCAN": -0.02, "PBEsol": 0.0, "LDA": 1.87}, {"member": "AgLaP₂Se₆", "note": "In r²SCAN+rVV10 and r²SCAN another form lies lower.", "r²SCAN+rVV10": 110.17, "r²SCAN": 94.0, "PBEsol": 217.22, "LDA": 261.23, "HSE06": 137.93}, {"member": "AgSbP₂Se₆", "r²SCAN+rVV10": 0.0, "r²SCAN": -0.01, "PBEsol": 37.55, "LDA": 68.39}, {"member": "AgScP₂Se₆", "r²SCAN+rVV10": 0.0, "r²SCAN": -0.03, "PBEsol": 0.0, "LDA": 0.0}], "agreement": {"margin": 0.5, "all methods": {"on_each_member's_sign": {"agree": 1, "disagree": 0, "too_close_to_tell": 6}, "on_each_pair's_order": {"agree": 6, "disagree": 0, "too_close_to_tell": 15}}, "r²SCAN against r²SCAN+rVV10": {"on_each_member's_sign": {"agree": 1, "disagree": 0, "too_close_to_tell": 6}, "on_each_pair's_order": {"agree": 6, "disagree": 0, "too_close_to_tell": 15}, "mean_difference": -2.47, "mean_absolute_difference_as_percent_of_the_mean_size": 15.6, "mean_absolute_difference_in_changes_between_members_as_percent_of_their_mean_size": 15.2}, "PBEsol against r²SCAN+rVV10": {"on_each_member's_sign": {"agree": 2, "disagree": 0, "too_close_to_tell": 5}, "on_each_pair's_order": {"agree": 11, "disagree": 0, "too_close_to_tell": 10}, "mean_difference": 26.5, "mean_absolute_difference_as_percent_of_the_mean_size": 167.0, "mean_absolute_difference_in_changes_between_members_as_percent_of_their_mean_size": 132.6}, "LDA against r²SCAN+rVV10": {"on_each_member's_sign": {"agree": 2, "disagree": 0, "too_close_to_tell": 5}, "on_each_pair's_order": {"agree": 11, "disagree": 0, "too_close_to_tell": 10}, "mean_difference": 41.5, "mean_absolute_difference_as_percent_of_the_mean_size": 260.9, "mean_absolute_difference_in_changes_between_members_as_percent_of_their_mean_size": 198.2}, "HSE06 against r²SCAN+rVV10": {"on_each_member's_sign": {"agree": 2, "disagree": 0}, "on_each_pair's_order": {"agree": 1, "disagree": 0}, "mean_difference": 15.6, "mean_absolute_difference_as_percent_of_the_mean_size": 28.1, "mean_absolute_difference_in_changes_between_members_as_percent_of_their_mean_size": 22.3}}}, {"quantity": "the polar shift, in Å", "methods_and_checks": ["Plane-wave PAW DFT in VASP, for free-standing layers with static nuclei, each in its method's own structure. Any values in HSE06 or the RPA are instead single points on the r²SCAN+rVV10 structures. Each layer's type of structure is assumed, and it may never have been made in that form. The cell is hexagonal, with 10 atoms. The polar shift is the height of the mobile ion (Cu or Ag) over the middle of the chalcogens' two planes. The barrier is the top of the path over the polar form, with that form's lattice held. Polarisations, energies and gaps weren't checked against measurements. r²SCAN+rVV10's polar displacements are 21% off those measured in bulk crystals."], "members": [{"member": "AgAlP₂Se₆", "r²SCAN+rVV10": 0.002, "r²SCAN": 0.001, "PBEsol": 0.0, "LDA": 0.0}, {"member": "AgBiP₂Se₆", "note": "Its HSE06 values are at 500 eV and 6×6 k-points, which is finer than in most cases.", "r²SCAN+rVV10": 0.24, "PBEsol": 0.555, "LDA": 0.602}, {"member": "AgGaP₂Se₆", "r²SCAN+rVV10": 0.0, "r²SCAN": 0.002, "PBEsol": 0.0, "LDA": 0.001}, {"member": "AgInP₂Se₆", "r²SCAN+rVV10": -0.007, "r²SCAN": 0.0, "PBEsol": -0.002, "LDA": 0.235}, {"member": "AgLaP₂Se₆", "note": "In r²SCAN+rVV10 and r²SCAN another form lies lower.", "r²SCAN+rVV10": 0.735, "r²SCAN": 0.756, "PBEsol": 0.805, "LDA": 0.808}, {"member": "AgSbP₂Se₆", "r²SCAN+rVV10": -0.003, "r²SCAN": 0.001, "PBEsol": 0.512, "LDA": 0.561}, {"member": "AgScP₂Se₆", "r²SCAN+rVV10": 0.004, "r²SCAN": -0.002, "PBEsol": 0.0, "LDA": -0.001}], "agreement": {"margin": 0.01, "all methods": {"on_each_member's_sign": {"agree": 2, "disagree": 0, "too_close_to_tell": 5}, "on_each_pair's_order": {"agree": 11, "disagree": 1, "too_close_to_tell": 9}}, "PBEsol against r²SCAN+rVV10": {"on_each_member's_sign": {"agree": 2, "disagree": 0, "too_close_to_tell": 5}, "on_each_pair's_order": {"agree": 11, "disagree": 0, "too_close_to_tell": 10}, "mean_difference": 0.128, "mean_absolute_difference_as_percent_of_the_mean_size": 91.9, "mean_absolute_difference_in_changes_between_members_as_percent_of_their_mean_size": 83.2}, "LDA against r²SCAN+rVV10": {"on_each_member's_sign": {"agree": 2, "disagree": 0, "too_close_to_tell": 5}, "on_each_pair's_order": {"agree": 11, "disagree": 1, "too_close_to_tell": 9}, "mean_difference": 0.176, "mean_absolute_difference_as_percent_of_the_mean_size": 126.0, "mean_absolute_difference_in_changes_between_members_as_percent_of_their_mean_size": 98.5}, "r²SCAN against r²SCAN+rVV10": {"on_each_member's_sign": {"agree": 1, "disagree": 0, "too_close_to_tell": 5}, "on_each_pair's_order": {"agree": 5, "disagree": 0, "too_close_to_tell": 10}, "mean_difference": 0.0045, "mean_absolute_difference_as_percent_of_the_mean_size": 5.5, "mean_absolute_difference_in_changes_between_members_as_percent_of_their_mean_size": 4.3}}}, {"quantity": "the gap, in eV", "methods_and_checks": ["Plane-wave PAW DFT in VASP, for free-standing layers with static nuclei, each in its method's own structure. Any values in HSE06 or the RPA are instead single points on the r²SCAN+rVV10 structures. Each layer's type of structure is assumed, and it may never have been made in that form. The cell is hexagonal, with 10 atoms. The polar shift is the height of the mobile ion (Cu or Ag) over the middle of the chalcogens' two planes. The barrier is the top of the path over the polar form, with that form's lattice held. Polarisations, energies and gaps weren't checked against measurements. r²SCAN+rVV10's polar displacements are 21% off those measured in bulk crystals."], "members": [{"member": "AgAlP₂Se₆", "r²SCAN+rVV10": 1.881, "r²SCAN": 1.859, "PBEsol": 1.482, "PBEsol with spin–orbit coupling": 1.424, "LDA": 1.47, "HSE06": 2.463}, {"member": "AgBiP₂Se₆", "note": "Its HSE06 values are at 500 eV and 6×6 k-points, which is finer than in most cases.", "r²SCAN+rVV10": 1.838, "r²SCAN": 1.836, "PBEsol": 1.41, "LDA": 1.374, "HSE06": 2.356}, {"member": "AgGaP₂Se₆", "r²SCAN+rVV10": 1.286, "r²SCAN": 1.269, "PBEsol": 1.017, "PBEsol with spin–orbit coupling": 0.956, "LDA": 0.989, "HSE06": 1.844}, {"member": "AgInP₂Se₆", "r²SCAN+rVV10": 1.31, "r²SCAN": 1.292, "PBEsol": 0.904, "PBEsol with spin–orbit coupling": 0.878, "LDA": 0.891, "HSE06": 1.853}, {"member": "AgLaP₂Se₆", "note": "In r²SCAN+rVV10 and r²SCAN another form lies lower.", "r²SCAN+rVV10": 2.132, "r²SCAN": 2.157, "PBEsol": 1.622, "PBEsol with spin–orbit coupling": 1.572, "LDA": 1.568, "HSE06": 2.682}, {"member": "AgSbP₂Se₆", "r²SCAN+rVV10": 1.598, "r²SCAN": 1.626, "PBEsol": 1.259, "PBEsol with spin–orbit coupling": 1.193, "LDA": 1.223, "HSE06": 2.054}, {"member": "AgScP₂Se₆", "r²SCAN+rVV10": 1.903, "r²SCAN": 1.946, "PBEsol": 1.552, "PBEsol with spin–orbit coupling": 1.475, "LDA": 1.467, "HSE06": 2.567}], "agreement": {"margin": 0.02, "all methods": {"on_each_member's_sign": {"agree": 7, "disagree": 0}, "on_each_pair's_order": {"agree": 19, "disagree": 1, "too_close_to_tell": 1}}, "r²SCAN against r²SCAN+rVV10": {"on_each_member's_sign": {"agree": 7, "disagree": 0}, "on_each_pair's_order": {"agree": 21, "disagree": 0}, "mean_difference": 0.00529, "mean_absolute_difference_as_percent_of_the_mean_size": 1.3, "mean_absolute_difference_in_changes_between_members_as_percent_of_their_mean_size": 8.2}, "PBEsol against r²SCAN+rVV10": {"on_each_member's_sign": {"agree": 7, "disagree": 0}, "on_each_pair's_order": {"agree": 20, "disagree": 1}, "mean_difference": -0.386, "mean_absolute_difference_as_percent_of_the_mean_size": 22.6, "mean_absolute_difference_in_changes_between_members_as_percent_of_their_mean_size": 23.9}, "LDA against r²SCAN+rVV10": {"on_each_member's_sign": {"agree": 7, "disagree": 0}, "on_each_pair's_order": {"agree": 19, "disagree": 1, "too_close_to_tell": 1}, "mean_difference": -0.424, "mean_absolute_difference_as_percent_of_the_mean_size": 24.8, "mean_absolute_difference_in_changes_between_members_as_percent_of_their_mean_size": 25.1}, "HSE06 against r²SCAN+rVV10": {"on_each_member's_sign": {"agree": 7, "disagree": 0}, "on_each_pair's_order": {"agree": 20, "disagree": 0, "too_close_to_tell": 1}, "mean_difference": 0.553, "mean_absolute_difference_as_percent_of_the_mean_size": 32.4, "mean_absolute_difference_in_changes_between_members_as_percent_of_their_mean_size": 19.1}, "PBEsol with spin–orbit coupling against r²SCAN+rVV10": {"on_each_member's_sign": {"agree": 6, "disagree": 0}, "on_each_pair's_order": {"agree": 14, "disagree": 1}, "mean_difference": -0.435, "mean_absolute_difference_as_percent_of_the_mean_size": 25.8, "mean_absolute_difference_in_changes_between_members_as_percent_of_their_mean_size": 20.8}}}, {"quantity": "the barrier to uniform reversal with the lattice held, in meV per cell", "methods_and_checks": ["Plane-wave PAW DFT in VASP, for free-standing layers with static nuclei, each in its method's own structure. Any values in HSE06 or the RPA are instead single points on the r²SCAN+rVV10 structures. Each layer's type of structure is assumed, and it may never have been made in that form. The cell is hexagonal, with 10 atoms. The polar shift is the height of the mobile ion (Cu or Ag) over the middle of the chalcogens' two planes. The barrier is the top of the path over the polar form, with that form's lattice held. Polarisations, energies and gaps weren't checked against measurements. r²SCAN+rVV10's polar displacements are 21% off those measured in bulk crystals."], "members": [{"member": "AgBiP₂Se₆", "note": "Its HSE06 values are at 500 eV and 6×6 k-points, which is finer than in most cases.", "r²SCAN+rVV10": 1.11, "PBEsol": 42.31, "LDA": 70.06, "HSE06": 4.56}, {"member": "AgInP₂Se₆", "LDA": 1.88}, {"member": "AgLaP₂Se₆", "note": "In r²SCAN+rVV10 and r²SCAN another form lies lower.", "r²SCAN+rVV10": 110.17, "r²SCAN": 94.0, "PBEsol": 217.22, "LDA": 261.23, "HSE06": 137.93}, {"member": "AgSbP₂Se₆", "PBEsol": 37.55, "LDA": 68.39}], "agreement": {"margin": 0.5, "all methods": {"on_each_member's_sign": {"agree": 3, "disagree": 0}, "on_each_pair's_order": {"agree": 3, "disagree": 0}}, "PBEsol against LDA": {"on_each_member's_sign": {"agree": 3, "disagree": 0}, "on_each_pair's_order": {"agree": 3, "disagree": 0}, "mean_difference": -34.2, "mean_absolute_difference_as_percent_of_the_mean_size": 25.7, "mean_absolute_difference_in_changes_between_members_as_percent_of_their_mean_size": 8.4}, "r²SCAN+rVV10 against LDA": {"on_each_member's_sign": {"agree": 2, "disagree": 0}, "on_each_pair's_order": {"agree": 1, "disagree": 0}, "mean_difference": -110.0, "mean_absolute_difference_as_percent_of_the_mean_size": 66.4, "mean_absolute_difference_in_changes_between_members_as_percent_of_their_mean_size": 43.0}, "HSE06 against LDA": {"on_each_member's_sign": {"agree": 2, "disagree": 0}, "on_each_pair's_order": {"agree": 1, "disagree": 0}, "mean_difference": -94.4, "mean_absolute_difference_as_percent_of_the_mean_size": 57.0, "mean_absolute_difference_in_changes_between_members_as_percent_of_their_mean_size": 30.2}}}]}